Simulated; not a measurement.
{"formula": "TiNbVAl", "space_group": "F-43m", "property": "magnetic moments under pressure", "method": {"name": "r²SCAN, from cells of slightly less and more volume with the shape and atoms relaxed, at 0 K", "program": "dft", "known_error": "In our tests of r²SCAN on three strongly magnetic metals, the net moment's fall with pressure was within 12% of the measured one in two of them, but three times too small in YFe₂, and in 29 crystals whose d ln m/d ln V was 1 or more, another meta-GGA found no magnetic order in half, and typically differed by a factor of two in the rest."}, "notes": ["The remaining notes are on the crystal's structure and ground state.", "r²SCAN can give a metal moments that are too large, or that the real one lacks, and can choose the wrong order."], "structure": {"cell": {"a": 6.383}, "sites": [["Ti", "4a", 0, 0, 0], ["Nb", "4c", 0.25, 0.25, 0.25], ["V", "4b", 0.5, 0.5, 0.5], ["Al", "4d", 0.75, 0.75, 0.75]], "relaxed_in": "r²SCAN", "starting_structure": "a calculated one from the Alexandria database"}, "values": {"log_moment_slope_with_log_volume": 1.58, "hydrostatic_bulk_modulus_GPa": 130}, "ground_state": {"method": "r²SCAN", "program": "dft", "energy_above_hull_meV_per_atom": 34, "magnetic_order": "ferrimagnetic"}, "notes_on_the_results": {"notes": ["With 2% less and more volume (steps of 0.02 in ln V), and the shape and atoms relaxed, in the same magnetic order, the pressure changes by +2.70 and −2.51 GPa, which is a bulk modulus of 130 GPa.", "The integral of the spin density's size, which is 1.07 μB per atom, changes by −3.23% when squeezed and by +3.09% when stretched, so d ln m/d ln V is 1.58. The net moment doesn't change."]}, "run_times": {"this_property": ["r²SCAN relaxation in a fixed cell, 3 runs (4 atoms, 15×15×15 k-mesh, spin-polarised, 1 step): 6 to 10 s each on 16 vCPUs (AMD EPYC), summing to 26 s."]}}